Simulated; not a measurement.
{"formula": "Ag2ZnGeS4", "space_group": "I-4", "property": "point defect", "of": {"defect": "F on S's site"}, "method": {"name": "HSE06 supercell at one k-point, with the atoms held where r²SCAN left them after a search in PBEsol, and corrected for its size", "program": "VASP 6.6.1, with our DFT code for the band gap and the permittivities, and pydefect 0.10.1 for the correction", "known_error": "Twenty donors' levels were 0.13 eV from measured ones on average, but the eight deeper than 0.1 eV were 0.3 off and the worst 1.2."}, "notes": ["Charges from +1 to −1 were calculated, in a supercell of 48 atoms whose images lie 10.5 Å apart. There, at one mean-value k-point, away from Γ, VASP relaxed eleven defect structures with PBEsol, and then, with r²SCAN, the best at each charge that the defect held. A relaxation stops, often at its first step in the second functional, once it is predicted to gain under 4 meV more in the first or 8 meV in the second, and that gain is counted. One that runs out of steps may have up to 50 meV left. The size correction (after Kumagai and Oba) uses a static permittivity of 9.1 to 9.2 by axis.", "Only the nearest neighbours are listed, so longer bonds may be left out.", "The remaining notes are on the crystal's structure and ground state.", "r²SCAN puts Cu's and Ag's filled d levels too high, so such a compound's gap is typically 0.6 to 1.1 eV too narrow, and can close."], "values": {"host_band_gap_eV": 2.16, "stable_charges": [1, -1], "transition_levels": [{"charges": "+1/-1", "above_valence_band_eV": 1.56, "below_conduction_band_eV": 0.59}]}, "structure": {"cell": {"a": 5.743, "c": 10.414}, "sites": [["Ag", "2a", 0, 0, 0], ["Ag", "2c", 0, 0.5, 0.25], ["Zn", "2b", 0, 0, 0.5], ["Ge", "2d", 0, 0.5, 0.75], ["S", "8g", 0.2101, 0.2598, 0.6275]], "relaxed_in": "r²SCAN", "starting_structure": "a calculated one from the Materials Project"}, "ground_state": {"method": "r²SCAN", "program": "our DFT code", "energy_above_hull_meV_per_atom": 0, "magnetic_order": "none"}, "notes_on_the_results": {"notes": ["VASP then ran HSE06 on four of the defect's structures and on the perfect cell, with the atoms held. Those are the states that were stable in r²SCAN or might become so, and the hybrid hasn't tested any other charge. The valence-band top is the perfect cell's highest level, moved by r²SCAN's step from its k-point to the true top, and the gap of 2.2 eV is HSE06's by our DFT code.", "As the Fermi level rises through the gap, the defect's charge goes from +1 to −1. (+1/−1) lies 1.56 eV above the valence-band top and 0.59 eV below the conduction-band bottom. It takes more than one electron at once (negative U), and there the charge 0 lies 0.33 eV higher.", "Counting from the valence-band top, the study from r²SCAN's energies, in the same gap, has (+1/−1) at 1.39 eV.", "At a charge of +1, it has 1 Ge at 1.81 Å, where S had 1 Ge at 2.23 Å, 1 Zn at 2.33 Å and 2 Ag at 2.54 to 2.57 Å (of which 2 Ag are now 3.51 to 3.70 Å away and 1 Zn is now 2.63 Å away), and lies 0.7 Å off the site. At a charge of −1, it has 1 Zn at 1.91 Å and 2 Ag at 2.36 to 2.42 Å, where S had 1 Ge at 2.23 Å, 1 Zn at 2.33 Å and 2 Ag at 2.54 to 2.57 Å (of which 1 Ge is now 3.00 Å away), and lies 1.1 Å off the site."]}, "run_times": {"this_property": ["Our DFT code, r²SCAN single point (8 atoms, 4×4×4 k-mesh): 9 s on 4 vCPUs (Intel Xeon Platinum 8375C).", "Our DFT code, HSE06 single point with band energies (8 atoms, 5×5×5 k-mesh, bands at 2 k-points): 73 s on 16 vCPUs (AMD EPYC).", "Our DFT code, r²SCAN single point with band energies (8 atoms, 5×5×5 k-mesh, bands at 4 k-points): 8 s on 4 vCPUs (AMD EPYC).", "Our DFT code, r²SCAN DFPT Γ-point phonons, permittivity and Born charges with their ground state (8 atoms, 128 k-points, further k-points of its own for the field's response): 2.9 min on 4 vCPUs (Intel Xeon Platinum 8375C).", "pydefect, finite-size charge corrections, 15 runs: 2 to 3 s each on 4 vCPUs, summing to 32 s.", "Its runs, timed or not, include those on the perfect crystal, and the semilocal search for the defect's structures."]}}